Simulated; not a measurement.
{"formula": "AlRhNpO6", "space_group": "P4_2nm", "property": "relaxed structure and formation energy", "method": {"name": "r²SCAN", "program": "dft", "known_error": "On compounds of Pa to Cm in our tests, with or without rVV10, it missed over 50 measured formation enthalpies by 0.07 to 0.08 eV per atom and 147 volumes by 2.2% on average."}, "notes": ["A learned potential took the relaxation's first steps, and DFT finished it. No distortion of lower symmetry was looked for, except any that an order of spins or orbitals brings, so the crystal may be unstable against one.", "The values with spin–orbit coupling rest on a further run, with no atom moved and the spins started along c. All the others leave it out. With Pa to Cm we haven't tested the coupling's effect on the formation energy against measurement, and it can differ much between functionals and between programs.", "The hull is built from a list of measured and predicted phases of these elements, in the same method. Most of those were relaxed by a learned potential and then loosely by DFT, which in a few left the potential's cell as it was.", "In our tests the cohesive energies of 22 transition metals missed by 0.4 eV per atom on average, and a compound carries its elements' errors in proportion.", "In our tests the cohesive energies of Th to Cm missed by up to 1 eV per atom.", "A label such as O1 counts that element's sites, in the structure's order.", "The formation energy is relative to fcc Al, fcc Rh, α-Np and O₂ molecules.", "Our list of phases has no other structure of this formula, so none was compared.", "A partly filled 5f shell has several states in r²SCAN, and a calculation can end in one that is up to 0.1 eV per atom above the lowest, with another gap and another ranking of the magnetic orders.", "The moments on neptunium are the spins alone, without the orbital moment, which opposes the spin and is usually as large or larger. The real moments on neptunium, and their order, may be quite different, or they may vanish.", "Neptunium has no stable isotope, so this crystal is radioactive.", "Its gap is called direct or indirect in the zone of the magnetic cell, which is twice as large as the crystal's primitive cell and folds its bands. r²SCAN puts the filled 5f levels of neptunium too high and the empty ones too low, so the real gap may be much wider than r²SCAN's, as it was by 1.5 to 2 eV in our tests of three dioxides.", "r²SCAN can choose the wrong magnetic order, or give one to a crystal that really has none."], "structure": {"cell": {"a": 4.67, "c": 9.161}, "sites": [["Al", "2a", 0, 0, 0], ["Rh", "2a", 0, 0, 0.3338], ["Np", "2a", 0, 0, 0.6642], ["O", "4c", 0.184, 0.184, 0.1582], ["O", "4c", 0.1931, 0.1931, 0.8425], ["O", "4c", 0.2085, 0.2085, 0.4968]], "relaxed_in": "r²SCAN", "before_relaxation": {"source": "a calculated one from the Alexandria database", "space_group": "P4_2nm", "cell": {"a": 4.724, "c": 9.228}, "sites": [["Al", "2a", 0, 0, 0], ["Rh", "2a", 0, 0, 0.3337], ["Np", "2a", 0, 0, 0.6637], ["O", "4c", 0.1844, 0.1844, 0.1577], ["O", "4c", 0.1925, 0.1925, 0.8418], ["O", "4c", 0.2088, 0.2088, 0.4973]]}}, "values": {"formation_energy_eV_per_atom": -2.493, "energy_above_hull_meV_per_atom": 34, "cohesive_energy_eV_per_atom": 5.87, "band_gap_eV": 0.94, "gap_is_direct": true, "least_direct_gap_eV": 0.94, "density_g_per_cm3": 7.7, "volume_Å3_per_atom": 11.1, "magnetic_order": "antiferromagnetic", "kind_of_order_is_decided_in_this_method": true, "net_moment_μB_per_formula_unit": 0.0, "formation_energy_with_spin_orbit_eV_per_atom": -2.527, "band_gap_with_spin_orbit_eV": 0.97, "dimensions_of_bonding": 3, "is_polar": true, "nearest_neighbours_Å": {"Al–O": 1.89, "Rh–O": 2.02, "Np–O": 2.06}, "neighbours": {"Al": "6 O (2 at 1.89 and 4 at 1.93 Å) [AlO₆ octahedron, angles 80 to 99°]", "Rh": "6 O (2 at 2.02 and 4 at 2.03 Å) [RhO₆ octahedron, angles 74 to 100°]", "Np": "6 O (2 at 2.06, 2 at 2.07 and 2 at 2.09 Å) [NpO₆ octahedron, angles 76 to 100°]", "O1": "1 Al at 1.89 Å, 1 Rh at 2.02 Å and 1 Np at 2.09 Å", "O2": "1 Al at 1.93 Å, 1 Rh at 2.03 Å and 1 Np at 2.07 Å", "O3": "1 Al at 1.93 Å, 1 Rh at 2.03 Å and 1 Np at 2.06 Å"}, "shortest_distances_of_other_pairs_Å": {"Rh–Np": 3.03, "Al–Rh": 3.06, "Al–Np": 3.08}, "lowest_mixture_of_other_formulas": [{"formula": "Np2O5", "space_group": "C2/c", "share_of_atoms": 0.389, "formation_energy_eV_per_atom": -3.315, "structure_is_from": "the Materials Project"}, {"formula": "RhO2", "space_group": "P4_2/mnm", "share_of_atoms": 0.333, "formation_energy_eV_per_atom": -0.956, "structure_is_from": "the Materials Project"}, {"formula": "Al2O3", "space_group": "R-3c", "share_of_atoms": 0.278, "formation_energy_eV_per_atom": -3.308, "structure_is_from": "the Materials Project"}], "energy_above_that_mixture_meV_per_atom": 34}, "notes_on_the_results": {"notes": ["Through its 6 O, Al shares edges with 1 Rh and 1 Np, and corners with 4 Rh and 4 Np. Through its 6 O, Rh shares edges with 1 Al and 1 Np, and corners with 4 Al and 4 Np. Through its 6 O, Np shares edges with 1 Al and 1 Rh, and corners with 4 Al and 4 Rh."]}, "run_times": {"relaxation_and_ground_state": ["The learned potential PET-OMat, first guess at the structure, which DFT may not use (18 atoms): 7 s on 4 vCPUs (AMD EPYC).", "r²SCAN single point, 8 runs: from 18 s (18 atoms, 64 k-points, light settings) to 1.7 min (18 atoms, 192 k-points, spin-polarised) on 4 vCPUs (Intel Xeon), summing to 9.0 min.", "r²SCAN single point, 15 runs (spin-polarised): from 29 s (18 atoms, 64 k-points, light settings) to 13 min (72 atoms, 32 k-points, light settings) on 16 vCPUs, summing to 34 min.", "r²SCAN relaxation (18 atoms, 100 k-points, spin-polarised, 7 steps): 77 s on 16 vCPUs (Intel Xeon).", "r²SCAN single point with band energies, 3 runs (36 atoms, spin-polarised): from 86 s (32 k-points, bands at 12 k-points) to 3.2 min (96 k-points, bands at 87 k-points) on 16 vCPUs (Intel Xeon), summing to 7.8 min.", "r²SCAN+SOC single point with band energies (36 atoms, 32 k-points, bands at 12 k-points): 7.4 min on 16 vCPUs (Intel Xeon).", "Together these used 14 vCPU-hours."]}}